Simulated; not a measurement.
{"material": "V(110) on PbF₂(111) (fluorite structure)", "family": "metal films on oxides and halides", "design": {"metal": "V(110)", "substrate": "PbF2(111)"}, "interface": "V(110) on PbF₂(111) (fluorite structure)", "metal_structure": "bcc", "model": "A clean film on a clean face, at 0 K. It is strained to a common cell with at least six of its atoms to a layer, and never to a smaller one or a multiple of that, even where the two lattices match, so it usually meets the face at many different sites. The work of adhesion is the work to part them, or twice the metal's surface energy if that is less. The contact angle follows from it by the Young–Dupré equation.", "method": "r²SCAN+rVV10 with PAW at 450 eV, in the DFT code. The learned potential PET-MAD searched for the face's reconstruction and the film's placing, and DFT relaxed the lowest that it found, with the ceramic's lower half held and the film's outer layers rigid. There is no dipole correction. Each material's crystal and surface energy, and an insulator's band edges, were calculated once beforehand, and aren't among this design's timed runs.", "check_against_measurements": {"summary": "The work of adhesion was compared with published wetting, mostly read at second hand (Harding 1970, Ogino 1973, Li 1992, Gladkikh 2015, and others). Nearly all is of liquid drops, whose works were divided by 0.78, the median ratio of the liquids' measured tensions to the calculated surface energies. On 46 pairs, changes were 0.73 J/m² off, against 0.84 for predicting none, but changes of substrate alone were no better than predicting none, and Fe, Co and Ni on silica came out about 1 J/m² too low. So the least change is supported only for a change of metal. A single contact angle, fitted to all pairs, does better, at 0.60. Pairs that reacted in the laboratory were left out, though some are allowed here, such as Ti on MgO. The angle was not scored, and the height and the barrier are unchecked. Three pairs that were found later, on Y₂O₃ and BaTiO₃, were missed by 0.4 to 0.6 J/m², and leave those figures nearly as they are. Only 16 of the listed crystals were compared, so the rest are unchecked, as are films of Sb, Bi and compounds.", "properties": {"work of adhesion": {"bar": "missed, with an error in a change of 0.73 J/m² where at most 0.45 was allowed, and 73% of signs right where 80% were needed", "least_change_taken_as_resolved": "0.8 J/m²"}}, "failed": {"a work of adhesion's change between two substrates": "an error in a change of 0.68 J/m², against a bar of 0.45 and 0.60 for predicting no change"}}, "warnings": ["There is no spin–orbit coupling, which weakens the bonds of metallic bismuth, and lowers the conduction edge of a compound of lead or bismuth."], "work_of_adhesion_J_per_m2": 1.9, "work_to_part_J_per_m2": 1.9, "work_to_part_before_sides_relax_J_per_m2": 4.99, "work_to_part_by_PET_MAD_J_per_m2": 1.55, "contact_angle_degrees": 111, "metal_surface_energy_J_per_m2": 2.92, "ceramic_surface_energy_mean_of_both_faces_J_per_m2": 0.38, "first_layer_above_highest_ceramic_atom_angstrom": 1.29, "first_layer_to_nearest_ceramic_atom": {"V–F": {"least_angstrom": 1.91, "mean_angstrom": 2.27}, "V–Pb": {"least_angstrom": 2.79, "mean_angstrom": 3.43}}, "in_the_top_angstrom_of_a_cell_of_the_bare_face": "1 F and 1 Pb", "area_angstrom2": 90.2, "film_principal_strains": [-0.0102, -0.0302], "angle_as_laid_between_film_shortest_in_plane_bond_and_face_shortest_repeat_degrees": 0.0, "k_mesh": [4, 2, 1], "electron_barrier_with_HSE06_edges_eV": 2.19, "ceramic_HSE06_gap_on_its_mesh_eV": 5.75, "barrier_range_over_the_middle_atoms_eV": 1.25, "barrier_definition": "The bulk's HSE06 conduction edge, lined up on the electrostatic potential at the slab's middle atoms, less the slab's r²SCAN+rVV10 Fermi level. The range is the span of those atoms' line-ups. That span is between single sites of a thin, relaxed slab, and isn't the mean's error. In 173 test designs the innermost atoms alone moved the mean by at most about 0.25 eV.", "bulk_HSE06_and_r2SCAN_edges_seconds_on_16_CPUs": 18, "crystals": ["PbF₂ is indexed in Fm-3m, with a = 5.891 Å, as DFT relaxed it. It started from the Crystallography Open Database's entry 9014557, which PET-MAD relaxed first."], "structure_relaxed_by_PET_MAD": {"cell_angstrom": [[6.248, 3.607, 0.0], [-6.248, 10.822, 0.0], [0.0, 0.0, 28.331]], "elements": ["F", "F", "F", "F", "F", "F", "Pb", "Pb", "Pb", "Pb", "Pb", "Pb", "F", "F", "F", "F", "F", "F", "F", "F", "F", "F", "F", "F", "Pb", "Pb", "Pb", "Pb", "Pb", "Pb", "F", "F", "F", "F", "F", "F", "F", "F", "F", "F", "F", "F", "Pb", "Pb", "Pb", "Pb", "Pb", "Pb", "F", "F", "F", "F", "F", "F", "V", "V", "V", "V", "V", "V", "V", "V", "V", "V", "V", "V", "V", "V", "V", "V", "V", "V", "V", "V", "V", "V", "V", "V", "V", "V", "V", "V", "V", "V", "V", "V", "V", "V", "V", "V", "V", "V", "V", "V", "V", "V", "V", "V", "V", "V", "V", "V", "V", "V", "V", "V", "V", "V", "V", "V", "V", "V", "V", "V"], "positions_angstrom": [[-0.002, 9.618, 5.5], [-4.167, 9.618, 5.5], [2.081, 6.011, 5.5], [-2.084, 6.011, 5.5], [-2.084, 13.226, 5.5], [-0.002, 2.404, 5.5], [-2.087, 8.414, 6.155], [-0.004, 12.021, 6.155], [-0.004, 4.807, 6.155], [2.078, 8.414, 6.155], [-4.17, 12.021, 6.155], [4.161, 4.807, 6.155], [2.082, 10.821, 7.05], [-2.084, 10.821, 7.05], [4.164, 7.213, 7.05], [-0.001, 7.213, 7.05], [-0.001, 14.428, 7.05], [2.082, 3.606, 7.05], [-2.085, 8.416, 8.611], [-0.002, 12.023, 8.611], [-0.002, 4.808, 8.611], [2.081, 8.416, 8.611], [-4.167, 12.023, 8.611], [4.163, 4.808, 8.611], [-4.165, 7.215, 9.525], [-2.083, 10.822, 9.525], [-2.083, 3.607, 9.525], [0.0, 7.215, 9.525], [0.0, 0.0, 9.525], [2.083, 3.607, 9.525], [0.012, 9.62, 10.115], [-4.196, 9.628, 10.517], [2.167, 6.086, 10.503], [-2.059, 5.949, 10.511], [-2.119, 13.238, 10.134], [-0.05, 2.358, 10.401], [2.71, 11.122, 12.246], [-4.18, 12.099, 12.527], [4.082, 7.309, 12.256], [0.047, 6.995, 12.268], [-0.158, 14.295, 12.158], [1.206, 4.1, 12.17], [-0.42, 10.789, 13.994], [-4.467, 9.587, 13.006], [2.024, 6.15, 12.984], [-2.02, 6.028, 12.978], [3.915, 2.375, 13.644], [-0.036, 2.228, 12.709], [-2.546, 8.303, 15.026], [-0.402, 14.474, 15.014], [0.022, 4.304, 15.074], [2.099, 8.536, 14.176], [-5.046, 12.807, 15.089], [4.526, 5.88, 15.068], [1.522, 4.674, 16.436], [-0.189, 2.726, 16.474], [4.367, 4.231, 16.354], [0.302, 6.901, 16.625], [-1.391, 4.916, 16.464], [3.186, 6.493, 16.428], [-1.047, 8.956, 16.319], [-2.656, 6.889, 16.478], [1.998, 8.665, 16.05], [-2.263, 11.145, 16.406], [-3.936, 9.104, 16.33], [0.696, 10.791, 16.539], [2.681, 2.438, 16.418], [-5.158, 11.192, 16.373], [-0.574, 12.898, 16.385], [2.949, 4.452, 18.524], [1.288, 2.527, 18.525], [-0.388, 0.59, 18.496], [1.72, 6.648, 18.534], [0.043, 4.724, 18.53], [-1.632, 2.771, 18.511], [0.459, 8.82, 18.516], [-1.217, 6.884, 18.562], [-2.882, 4.943, 18.514], [-0.822, 10.943, 18.53], [-2.47, 9.03, 18.486], [-4.107, 7.104, 18.545], [-2.039, 13.096, 18.516], [-3.721, 11.174, 18.521], [-5.378, 9.247, 18.521], [1.489, 4.58, 20.727], [-0.177, 2.656, 20.727], [4.405, 4.339, 20.727], [0.24, 6.744, 20.727], [-1.426, 4.82, 20.727], [3.156, 6.504, 20.727], [-1.01, 8.908, 20.727], [-2.676, 6.984, 20.727], [1.906, 8.668, 20.727], [-2.26, 11.073, 20.727], [-3.926, 9.149, 20.727], [0.656, 10.832, 20.727], [2.739, 2.415, 20.727], [-5.175, 11.313, 20.727], [-0.593, 12.997, 20.727], [2.947, 4.46, 22.831], [1.281, 2.536, 22.831], [-0.385, 0.612, 22.831], [1.698, 6.624, 22.831], [0.032, 4.7, 22.831], [-1.635, 2.776, 22.831], [0.448, 8.788, 22.831], [-1.218, 6.864, 22.831], [-2.884, 4.94, 22.831], [-0.802, 10.953, 22.831], [-2.468, 9.029, 22.831], [-4.134, 7.105, 22.831], [-2.051, 13.117, 22.831], [-3.717, 11.193, 22.831], [-5.384, 9.269, 22.831]]}, "structure_relaxed_by_DFT": {"cell_angstrom": [[6.248, 3.607, 0.0], [-6.248, 10.822, 0.0], [0.0, 0.0, 28.331]], "elements": ["F", "F", "F", "F", "F", "F", "Pb", "Pb", "Pb", "Pb", "Pb", "Pb", "F", "F", "F", "F", "F", "F", "F", "F", "F", "F", "F", "F", "Pb", "Pb", "Pb", "Pb", "Pb", "Pb", "F", "F", "F", "F", "F", "F", "F", "F", "F", "F", "F", "F", "Pb", "Pb", "Pb", "Pb", "Pb", "Pb", "F", "F", "F", "F", "F", "F", "V", "V", "V", "V", "V", "V", "V", "V", "V", "V", "V", "V", "V", "V", "V", "V", "V", "V", "V", "V", "V", "V", "V", "V", "V", "V", "V", "V", "V", "V", "V", "V", "V", "V", "V", "V", "V", "V", "V", "V", "V", "V", "V", "V", "V", "V", "V", "V", "V", "V", "V", "V", "V", "V", "V", "V", "V", "V", "V", "V"], "positions_angstrom": [[-0.002, 9.618, 5.5], [-4.167, 9.618, 5.5], [2.081, 6.011, 5.5], [-2.084, 6.011, 5.5], [-2.084, 13.226, 5.5], [-0.002, 2.404, 5.5], [-2.087, 8.414, 6.155], [-0.004, 12.021, 6.155], [-0.004, 4.807, 6.155], [2.078, 8.414, 6.155], [-4.17, 12.021, 6.155], [4.161, 4.807, 6.155], [2.082, 10.821, 7.05], [-2.084, 10.821, 7.05], [4.164, 7.213, 7.05], [-0.001, 7.213, 7.05], [-0.001, 14.428, 7.05], [2.082, 3.606, 7.05], [-2.085, 8.416, 8.611], [-0.002, 12.023, 8.611], [-0.002, 4.808, 8.611], [2.081, 8.416, 8.611], [-4.167, 12.023, 8.611], [4.163, 4.808, 8.611], [-4.165, 7.215, 9.525], [-2.083, 10.822, 9.525], [-2.083, 3.607, 9.525], [0.0, 7.215, 9.525], [0.0, 0.0, 9.525], [2.083, 3.607, 9.525], [0.006, 9.613, 10.105], [-4.211, 9.612, 10.423], [2.178, 6.059, 10.426], [-2.045, 5.977, 10.43], [-2.11, 13.234, 10.109], [-0.055, 2.367, 10.314], [2.75, 11.156, 12.139], [-4.205, 12.164, 12.224], [4.137, 7.344, 12.134], [0.119, 6.989, 12.226], [-0.203, 14.278, 12.067], [1.106, 4.142, 12.099], [-0.446, 10.826, 13.77], [-4.452, 9.592, 12.938], [2.074, 6.117, 12.953], [-1.988, 6.046, 12.911], [3.908, 2.42, 13.335], [-0.061, 2.236, 12.615], [-2.536, 8.444, 14.854], [-0.399, 14.478, 14.842], [0.007, 4.349, 14.917], [2.115, 8.558, 13.93], [-5.024, 12.855, 14.901], [4.558, 5.903, 14.9], [1.567, 4.703, 16.266], [-0.156, 2.76, 16.281], [4.393, 4.279, 16.192], [0.266, 6.85, 16.305], [-1.446, 4.934, 16.284], [3.187, 6.536, 16.252], [-0.929, 8.892, 16.148], [-2.639, 6.941, 16.244], [1.979, 8.681, 15.828], [-2.247, 11.147, 16.212], [-3.903, 9.147, 16.218], [0.743, 10.795, 16.295], [2.741, 2.402, 16.227], [-5.159, 11.25, 16.21], [-0.581, 12.922, 16.188], [2.967, 4.496, 18.359], [1.309, 2.554, 18.352], [-0.369, 0.614, 18.33], [1.711, 6.671, 18.354], [0.048, 4.757, 18.358], [-1.622, 2.805, 18.363], [0.469, 8.826, 18.327], [-1.203, 6.9, 18.38], [-2.883, 4.968, 18.349], [-0.778, 10.951, 18.34], [-2.435, 9.038, 18.331], [-4.104, 7.127, 18.366], [-2.027, 13.113, 18.357], [-3.693, 11.178, 18.353], [-5.367, 9.264, 18.349], [1.507, 4.605, 20.487], [-0.159, 2.681, 20.487], [4.423, 4.364, 20.487], [0.258, 6.769, 20.487], [-1.408, 4.845, 20.487], [3.173, 6.529, 20.487], [-0.992, 8.934, 20.487], [-2.658, 7.01, 20.487], [1.924, 8.693, 20.487], [-2.242, 11.098, 20.487], [-3.908, 9.174, 20.487], [0.674, 10.858, 20.487], [2.757, 2.44, 20.487], [-5.157, 11.338, 20.487], [-0.575, 13.022, 20.487], [2.965, 4.485, 22.591], [1.299, 2.561, 22.591], [-0.367, 0.637, 22.591], [1.716, 6.649, 22.591], [0.049, 4.725, 22.591], [-1.617, 2.801, 22.591], [0.466, 8.813, 22.591], [-1.2, 6.89, 22.591], [-2.866, 4.966, 22.591], [-0.784, 10.978, 22.591], [-2.45, 9.054, 22.591], [-4.116, 7.13, 22.591], [-2.033, 13.142, 22.591], [-3.699, 11.218, 22.591], [-5.366, 9.294, 22.591]]}, "notes_on_the_results": {"warnings": ["The ceramic's highest atom, from which the height is taken, is one F that stands 1.37 Å higher than the top of the bare face. It needn't have risen alone.", "The ceramic itself would cleave for less than the work of adhesion, at 0.75 J/m².", "In every placing that PET-MAD tried, some atom left its layer, so this interface is not abrupt."]}, "run_times": ["search of a film's placings with PET-MAD (114 atoms): 285 s on 16 vCPUs (AMD EPYC).", "r²SCAN+rVV10 relaxation of a slab, 6 runs (54 to 114 atoms): 23 to 534 s each on 16 vCPUs (AMD EPYC, Intel Xeon).", "r²SCAN+rVV10 levels of a slab (114 atoms): 83 s on 16 vCPUs (AMD EPYC)."]}